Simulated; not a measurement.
{"formula": "Rb2Zn3(SeO3)4", "space_group": "P2_1/c", "property": "the gap and the moments in a hybrid functional", "method": {"name": "a hybrid functional, starting from the crystal as relaxed in r²SCAN", "program": "dft", "settings": {"hybrid": "r2SCANh"}, "run_in": "r²SCANh", "as_run": ["The DFT code calculated the crystal as relaxed in r²SCAN, with no atom moved, in r²SCANh, which has 10% exact exchange at every range, with the rest of exchange and correlation from r²SCAN."], "in_general": "Bands and any moments are made self-consistent in the hybrid from the ground state's magnetic order, with atoms held and without spin–orbit coupling. The less a crystal screens, the more exact exchange it needs. In our tests against 125 nonmagnetic solids' measured gaps, HSE06 was mostly nearer where PBE0 gave under 5 eV, which averaged 0.5 too wide. PBE0 was nearer above. Beyond 6.5 eV both fell short. The DFT code gives the levels and the moments, and our own scripts find the band edges among them."}, "notes": ["The DFT code calculated the crystal as relaxed in r²SCAN, with no atom moved, in r²SCANh, which has 10% exact exchange at every range, with the rest of exchange and correlation from r²SCAN."], "values": {"band_gap_by_r²SCANh_in_eV": 5.41}, "structure": {"cell": {"a": 14.11, "b": 7.082, "c": 14.855, "beta": 94.82}, "sites": [["Rb", "4e", 0.0032, 0.1271, 0.3352], ["Rb", "4e", 0.4953, 0.6605, 0.1717], ["Zn", "4e", 0.1043, 0.1572, 0.0776], ["Zn", "4e", 0.2591, 0.1081, 0.7727], ["Zn", "4e", 0.3864, 0.118, 0.0799], ["Se", "4e", 0.1193, 0.6083, 0.404], ["Se", "4e", 0.2457, 0.5569, 0.7257], ["Se", "4e", 0.255, 0.0119, 0.5581], ["Se", "4e", 0.3841, 0.6705, 0.4064], ["O", "4e", 0.016, 0.7222, 0.3705], ["O", "4e", 0.0781, 0.0909, 0.9501], ["O", "4e", 0.1432, 0.0788, 0.5779], ["O", "4e", 0.1464, 0.532, 0.3008], ["O", "4e", 0.1752, 0.5602, 0.6268], ["O", "4e", 0.2057, 0.1396, 0.2767], ["O", "4e", 0.3005, 0.2109, 0.5146], ["O", "4e", 0.3104, 0.4956, 0.1647], ["O", "4e", 0.3547, 0.0142, 0.1972], ["O", "4e", 0.3715, 0.0458, 0.8566], ["O", "4e", 0.4067, 0.6196, 0.5176], ["O", "4e", 0.4927, 0.7427, 0.3773]], "relaxed_in": "r²SCAN", "starting_structure": "a measured one from the Crystallography Open Database"}, "notes_on_the_results": {"notes": ["Band gap (r²SCANh): 5.41 eV, indirect, from Γ to a point near k = (0.44, 0.32, 0.04). The least direct gap is 5.44 eV, at a point near k = (0.16, 0, −0.04). r²SCAN's own gap is 4.60 eV, and its least direct gap is 4.62 eV. Here k is in the reciprocal axes of the conventional cell."]}, "run_times": {"this_calculation": ["r²SCANh single point with band energies (84 atoms, 4 k-points, bands at 3 k-points): 1.7 min on 32 vCPUs (AMD EPYC)."]}}